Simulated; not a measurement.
{"formula": "KAgRe2O8", "space_group": "C2/m", "property": "effective masses", "method": {"name": "r²SCAN without spin–orbit coupling or phonons, as the bare bands' conductivity masses, averaged over each edge's carriers at 300 K", "program": "The DFT code and BoltzTraP2 26.3.1"}, "notes": ["A carrier's mass is the harmonic mean over directions.", "The distance to the next band is the least at one k-point, among the states within 0.1 eV of the edge.", "Spin–orbit coupling on its heavy atoms can change the masses markedly.", "Values are capped at 50 mₑ. A heavier mass is only rough, and the interpolation's noise can make it far too light.", "Coordinates of k are in the reciprocal axes of the conventional cell.", "The remaining notes are on the crystal's structure and ground state.", "r²SCAN puts Cu's and Ag's filled d levels too high, so such a compound's gap is typically 0.8 to 1.5 eV too narrow, and can close."], "caution": "Some of these results are doubtful; see the notes after them.", "values": {"electron_mass_mₑ": 3.5, "electron_masses_by_direction_mₑ": {"along b": 2.5, "at 16° from a": 3.6, "at 16° from the normal to the ab plane": 5.7}, "electron_density_of_states_mass_mₑ": 5.4, "effective_density_of_conduction_states_at_300_K_per_cm3": 3.1e+20, "conduction_bottom_at": "zone-boundary point k = (0.5, 0.5, −0.5)", "distance_to_the_next_conduction_band_eV": 0.3, "hole_mass_mₑ": 11, "hole_masses_by_direction_mₑ": {"along b": 4.3, "at 7° from the normal to the ab plane": "over 50", "at 7° from a": "over 50"}, "hole_density_of_states_mass_mₑ": 16, "effective_density_of_valence_states_at_300_K_per_cm3": 1.6e+21, "valence_top_at": "zone-boundary point k = (0.5, 0.5, 0)", "distance_to_the_next_valence_band_eV": 0.39}, "structure": {"cell": {"a": 10.792, "b": 5.8, "c": 6.795, "beta": 111.9}, "sites": [["K", "2a", 0, 0, 0], ["Ag", "2d", 0, 0.5, 0.5], ["Re", "4i", 0.2113, 0, 0.6837], ["O", "4i", 0.1611, 0, 0.4105], ["O", "4i", 0.3836, 0, 0.7936], ["O", "8j", 0.1452, 0.241, 0.7609]], "relaxed_in": "r²SCAN", "starting_structure": "a calculated one from the Alexandria database"}, "ground_state": {"method": "r²SCAN", "program": "dft", "energy_above_hull_meV_per_atom": 48, "magnetic_order": "none"}, "notes_on_the_results": {"notes": ["Holes, whose edge lies at the zone-boundary point k = (0.5, 0.5, 0): 4.26 mₑ along b, 60 at 7° from the normal to the ab plane and 90 at 7° from a, with a harmonic mean of 11.4. Their density-of-states mass, with all bands and valleys, is 15.7 mₑ. At the edge's own wavevector, the next band lies 0.55 eV lower. Among the states within 0.1 eV of the edge, that vertical distance falls to about 0.39 eV."], "on_the_method": {"known_error": "We have no test on bands as narrow as its electrons' and holes', whose masses depend strongly on the functional, and whose real carriers often hop as small polarons."}}, "run_times": {"this_property": ["r²SCAN single point with band energies (12 atoms, 48 k-points, bands at 72 k-points): 15 s on 4 vCPUs (Intel Xeon).", "r²SCAN single point with band energies, 4 runs (12 atoms, 48 k-points): from 10 s (bands at 280 k-points) to 14 s (bands at 320 k-points) on 16 vCPUs (Intel Xeon), summing to 51 s.", "BoltzTraP2, band interpolation and Boltzmann transport (12 atoms, 4 bands, 432 irreducible k-points): 5 s on 4 vCPUs (AMD EPYC).", "Together these used 15 vCPU-minutes."]}}